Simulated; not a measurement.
{"material": "amorphous Ge₃₂S₃₈Te₃₀", "nominal_atomic_percent": {"Ge": 32.0, "S": 38.0, "Te": 30.0}, "how_its_cells_were_made": "A learned potential (a NEP) cooled 6 melts of about 100 atoms (starting temperature 1200 K) at 0.7 K/ps, under 0.3 GPa, and another, PET-MAD, annealed them. VASP, in r²SCAN+rVV10 without spin, then relaxed each glass's atoms and volume at 0 K. The melts were cooled under a load, which was chosen to bring six trial glasses near their measured densities. So fast a quench leaves more disorder than a real glass has, and the composition may really crystallise or unmix.", "cell": "Number 5 of 6. One cell's values scatter about the glass's.", "atoms_in_the_cell": {"Ge": 32, "S": 38, "Te": 30}, "structure": {"method": "A learned potential's quench, last relaxed in r²SCAN+rVV10 by our DFT code.", "cubic_cell_side_angstrom": 14.465, "positions_angstrom": {"Ge": [[5.23, 8.24, 7.41], [8.97, 0.99, 1.31], [7.85, 3.7, 3.21], [11.42, 2.71, 8.16], [13.07, 14.12, 11.37], [14.22, 2.55, 3.08], [9.03, 7.07, 12.6], [9.11, 0.92, 4.72], [5.78, 13.55, 11.78], [11.66, 6.19, 8.52], [10.88, 13.33, 13.92], [12.35, 6.67, 13.62], [1.9, 0.31, 10.79], [13.56, 0.91, 0.12], [13.47, 9.09, 6.94], [4.61, 10.33, 3.14], [7.67, 12.6, 14.36], [6.22, 0.82, 8.86], [6.86, 6.86, 2.06], [11.76, 8.05, 10.19], [2.01, 2.21, 2.1], [6.93, 10.63, 5.63], [8.25, 3.73, 9.4], [8.4, 13.41, 6.74], [4.37, 11.62, 14.33], [3.42, 13.31, 9.46], [13.24, 9.88, 3.03], [5.51, 6.37, 9.83], [10.35, 8.17, 1.82], [13.08, 6.22, 2.61], [3.85, 10.25, 6.78], [5.71, 3.33, 0.62]], "S": [[7.86, 12.96, 12.17], [12.84, 2.62, 1.3], [6.54, 5.55, 0.32], [11.47, 12.65, 11.88], [8.9, 3.22, 1.29], [7.01, 14.34, 1.16], [6.74, 2.77, 7.96], [5.73, 1.17, 11.01], [10.31, 0.06, 6.39], [4.96, 11.99, 10.43], [7.75, 13.64, 8.84], [8.19, 8.62, 1.69], [10.85, 6.19, 2.65], [2.98, 10.29, 4.71], [9.66, 11.78, 0.43], [6.58, 11.27, 3.53], [4.43, 13.73, 13.55], [6.73, 8.44, 5.73], [12.6, 13.48, 0.84], [6.19, 8.5, 9.41], [7.14, 14.43, 5.22], [7.73, 5.83, 3.83], [11.26, 8.54, 14.31], [9.97, 0.88, 13.8], [0.57, 13.12, 11.59], [4.29, 0.24, 7.87], [6.4, 10.77, 0.05], [9.09, 3.1, 4.96], [9.74, 8.53, 10.92], [14.27, 7.94, 3.46], [13.93, 5.87, 0.58], [10.2, 0.15, 2.95], [5.52, 11.72, 6.93], [5.86, 2.84, 2.97], [13.02, 1.56, 12.5], [11.01, 9.81, 3.2], [8.95, 11.3, 6.27], [3.49, 11.85, 1.9]], "Te": [[1.96, 11.48, 8.18], [4.64, 5.7, 7.34], [1.53, 8.72, 0.34], [0.9, 1.01, 8.4], [9.95, 2.12, 10.37], [2.23, 8.77, 9.68], [12.74, 0.24, 8.81], [3.45, 1.08, 4.05], [2.48, 3.18, 5.79], [1.3, 7.74, 7.3], [13.77, 7.86, 11.84], [12.49, 10.28, 8.99], [9.25, 5.49, 7.76], [13.38, 4.35, 9.01], [11.79, 7.3, 6.12], [13.61, 11.16, 5.28], [1.52, 13.54, 4.55], [4.49, 7.94, 2.12], [10.77, 4.98, 12.56], [1.55, 0.23, 0.45], [3.03, 4.21, 0.88], [14.22, 10.82, 0.79], [7.13, 5.0, 11.42], [2.82, 10.14, 12.86], [3.24, 6.39, 11.34], [13.67, 0.58, 4.7], [2.9, 3.93, 10.17], [13.54, 4.56, 4.53], [3.19, 5.46, 4.56], [2.4, 2.35, 12.53]]}}, "density": {"method": "The volume that VASP's r²SCAN+rVV10 gave after the learned potential's quench.", "known_error": "It was about 4% under the measured density in 32 chalcogenide glasses and films.", "g_per_cm3": 4.04}, "thermal_conductivity": {"method": "Calculated by the harmonic theory of Allen and Feldman, in r²SCAN+rVV10 without spin, by our plane-wave PAW DFT code. That relaxed the cell's atoms again at its volume, to 0.003 eV/Å, and found its force constants by perturbation theory, at 300 eV and Γ. They were interpolated to 4×4×4 wavevectors, with the long-ranged forces of the Born charges. A mode's diffusivity sums its couplings to the others by the heat flux, and we gave that sum's delta function a Gaussian's standard deviation of 0.47 meV, which is four spacings of the lower half of the modes. The modes have Bose–Einstein statistics, and the structure is frozen at every temperature. Anharmonicity, the long free paths of sound waves, any electrons' heat and a film's interfaces are left out.", "known_error": "It usually reads low, and it failed its check on changes. For about 35 chalcogenide glasses and films at room temperature, it gave a median of about 0.75 of the measured value, and 0.6 to 1.15 for eight in ten. Most bulk selenides read about 0.7, as did Ge₂Sb₂Te₅, the best-measured film, while one laboratory's films and two Te-rich glasses mostly read high. It followed the changes among bulk Ge–Ga–Se glasses, but among like tellurides it did worse than assuming none. Other temperatures are unchecked, and many such glasses soften or crystallise below 600 K.", "at_300_k_w_per_m_k": 0.15, "along_x_y_and_z_at_300_k_w_per_m_k": [0.151, 0.14, 0.158], "by_temperature_w_per_m_k": {"100 K": 0.13, "150 K": 0.14, "200 K": 0.145, "250 K": 0.148, "300 K": 0.15, "400 K": 0.151, "500 K": 0.152, "600 K": 0.153}}, "dielectric_response": {"method": "Perturbation theory in r²SCAN+rVV10 by our DFT code, on one shifted k-point, with the ions' part from the harmonic modes at Γ. One soft mode can dominate that part in a cell.", "known_error": "These weren't checked against measurements, and defect levels in a quenched cell's gap can inflate them. In 99 chalcogenide cells the electronic constant was a median 6% above that of a method in VASP, and the static one 9%.", "electronic_dielectric_constant": 8.14, "static_dielectric_constant": 16.0, "mean_born_charges_e": {"Ge": 2.4, "S": -1.64, "Te": -0.49}}, "run_times": ["r²SCAN+rVV10 relaxation, perturbation theory with a field and Allen–Feldman sums in our DFT code (100 atoms): 938 s on 16 vCPUs (AMD EPYC)."]}